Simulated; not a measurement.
{"formula": "Mn(BF4)2", "space_group": "C2/m", "property": "band gap", "method": {"name": "HSE06, without phonons or spin–orbit coupling", "program": "dft"}, "notes": ["The least direct gap is taken within one spin.", "Excitations within a partly filled d shell can absorb light far below this gap.", "Coordinates of k are in the reciprocal axes of the conventional cell.", "The remaining notes are on the crystal's structure and ground state.", "r²SCAN+U+rVV10 can choose the wrong magnetic order, or give one to a crystal that really has none."], "caution": "The crystal's structure or ground state is in some doubt; see the notes after the results.", "values": {"band_gap_eV": 7.27, "gap_type": "between opposite spins", "valence_top_at": "zone-boundary point k = (0.5, 0.5, 0)", "conduction_bottom_at": "Γ", "least_direct_gap_eV": 7.59, "least_direct_gap_at": "Γ", "sizes_of_the_largest_moments_within_atomic_spheres_μB": {"Mn": 4.31}}, "structure": {"cell": {"a": 9.282, "b": 5.396, "c": 5.049, "beta": 105.56}, "sites": [["Mn", "2a", 0, 0, 0], ["B", "4i", 0.2008, 0, 0.6792], ["F", "4i", 0.1595, 0, 0.3875], ["F", "4i", 0.3523, 0, 0.7765], ["F", "8j", 0.1328, 0.206, 0.7723]], "relaxed_in": "r²SCAN+U+rVV10 (U = 1.7 eV on Mn)", "starting_structure": "a calculated one from the Alexandria database"}, "ground_state": {"method": "r²SCAN+U+rVV10", "program": "dft", "energy_above_hull_meV_per_atom": 52, "band_gap_eV": 6.02, "magnetic_order": "ferromagnetic", "kind_of_order_is_decided_in_this_method": false}, "notes_on_the_results": {"notes": ["The valence top is in the majority spin, and the conduction bottom in the other.", "The remaining notes are on the crystal's structure and ground state.", "The crystal lies 52 meV per atom above another structure of this formula, a measured one (COD 4331423) in space group Pnma.", "The magnetic order is undecided, since the lowest states are too close to rank with confidence.", "The gap depends on the order: in r²SCAN+U+rVV10 and on the same k-points, another state, with opposed spins and no net moment, has a gap that is 0.10 eV wider."], "on_the_method": {"known_error": "We have no test on such salts of divalent manganese, and in our tests on ten ionic halides without moments, to which it gave 4 to 6 eV, HSE06 was 1.1 to 2.6 eV narrower than the measured band gap."}}, "run_times": {"this_property": ["HSE06 single point with band energies (11 atoms, 48 k-points, bands at 5 k-points, spin-polarised): 21 s on 16 vCPUs (AMD EPYC)."]}}